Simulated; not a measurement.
{"material": "amorphous SiO₂/largely crystalline HfO₂ with an oxide layer of 75% Dy and 25% Al", "family": "dipole layers between amorphous silica and largely crystalline hafnia", "design": {"dopant": "Dy", "codopant": "Al", "share": 25}, "added_cations_1e14_per_cm2": {"Al": 1.81, "Dy": 5.44}, "method": "Learned potentials made this structure. NEP89 quenched the two films, and PET-MAD relaxed them, and then, with every mass set to 25 u, melted the middle of the stack at 5000 K, held it at 3200 K for 4.5 ps, cooled it to 1400 K in 9 ps and then to 100 K, and relaxed it. r²SCAN in our DFT code at 500 eV (PAW, Γ point, dipole correction) then relaxed it for up to 12 steps, towards 0.12 eV/Å. Atoms tagged 0 stayed where the potentials put them, and those tagged 2 moved as one body. The undoped stacks' and crystalline oxides' values were calculated beforehand in our DFT code, with the same PAW files. A threshold shift is the vacuum step of a blank, which is the same stack with a layer of HfO₂, less this stack's. The learned potential is poor for open 4f shells, so it melted Y in place of Dy, and only the DFT relaxation tells the two apart. There Dy is trivalent, with its 4f electrons held in the core, so their levels are left out of the gap.", "check_against_measurements": "This method missed its check: for six elements, differences between mean shifts were 0.32 V off, where 0.25 was allowed and predicting no change gives 0.44. That supports a large change's direction, and not its size. The other quantities are unchecked. Measured with Al alone, in other stacks: +40 mV for each 10¹⁴/cm² (Suarez-Segovia et al., IEEE Electron Device Letters), and +0.12 V for 0.56 nm of its oxide (Zheng et al., IEEE Transactions on Electron Devices, 2022). Measured with Dy alone, in other stacks: about −0.25 V from a 1 nm cap, of which an unknown share reached the interface (Van Elshocht et al., Journal of Vacuum Science and Technology B 27, 209, 2009).", "limits": "There is no silicon channel, gate metal or fixed charge, and the layer was put at the interface by hand. The potentials have no explicit long-range electrostatics. PET-MAD's energies favour large dipoles more than r²SCAN's do, so it probably exaggerates differences between layers. The slab's free faces can set its gap. The melt's height is fixed by an assumed volume for each oxide, which the added thickness mostly repeats.", "note": "This is one small glass. Its step scatters from glass to glass by 0.6 to 1.2 V, depending on the layer, so only the mean of many is a prediction. A state's shares are as our DFT code divides it among the atoms, and another division would give other shares.", "caution": "Some of these results are doubtful; see the notes after them.", "zero_of_the_shifts": "The blank only adds HfO₂ to HfO₂, which should shift nothing, yet its vacuum step lies 0.26 ± 0.05 V from that of the stack with no layer, for an unknown cause. So the zero of these shifts is unsure by about that much, and those from the blank were mostly more negative than the measured ones.", "threshold_shift_of_all_cells_V": {"mean": -0.287, "standard_error": 0.082, "cells": 128, "mean_from_the_stack_with_no_layer": -0.023}, "r2SCAN": {"vacuum_step_hafnia_less_silica_eV": -1.336, "slab_gap_eV": 4.14, "highest_filled_state_shares": {"Si": 0.01, "O": 0.94, "Hf": 0.03, "Al": 0.0, "Dy": 0.02}, "lowest_empty_state_shares": {"Si": 0.0, "O": 0.4, "Hf": 0.6, "Al": 0.0, "Dy": 0.0}, "threshold_shift_V": -0.358, "largest_force_left_eV_per_angstrom": 0.619, "dopants": {"Al": {"effective_coordination_number": 3.99, "oxygen_bond_angstrom": 1.785, "share_of_its_oxygens_on_Si": 0.38, "share_of_its_oxygens_on_Hf": 0.75}, "Dy": {"effective_coordination_number": 5.46, "oxygen_bond_angstrom": 2.272, "share_of_its_oxygens_on_Si": 0.54, "share_of_its_oxygens_on_Hf": 0.46}}, "Si_O_Si_bridges": 41, "oxygens_on_one_Si": 14, "O_O_bonds": 0}, "structure_from_the_learned_potentials": {"cell_angstrom": [10.5, 10.5, 29.0], "elements": "Si O O O O O Si O O O O O Si Si O Si O O O Si O O O Si O Si Si Si O O Si Si O Si Si Si O O O Si Si O Si O O Si O O O O O Si O Si O O O O Si O Si O Si O O O O O O O O O O O O O O O Hf Hf O O O O O Hf Hf Hf Hf O O O O O O O Hf O Hf Hf O Hf O Hf Hf O O O O O Hf O O O O O O Hf O O O Hf O O Hf Hf O Hf O O Hf O Hf Hf O Hf O O O O O O Hf Hf O O Al O Dy O O Al O O O O O Dy Dy Dy O O Dy Dy", "tags": "11011111001111111000010010000111011000100000100000101010101000101110011111122212122121211121221121222221222111211212211212111112221221221112221111111111111111111111", "positions_angstrom": [[0.574, 3.782, 10.5], [0.212, 1.259, 15.879], [5.498, 1.942, 7.852], [8.24, 9.376, 11.552], [0.726, 3.642, 14.579], [5.876, 8.365, 11.822], [2.015, 6.192, 9.392], [8.721, 3.422, 15.253], [8.62, 5.064, 6.753], [3.021, 6.167, 8.059], [0.639, 2.096, 19.31], [7.312, 4.166, 11.419], [7.286, 8.215, 10.993], [6.297, 3.044, 12.067], [9.853, 5.756, 15.509], [5.297, 8.168, 13.33], [1.392, 7.988, 12.715], [2.45, 4.68, 5.85], [6.457, 4.384, 8.082], [3.416, 8.642, 6.314], [3.221, 0.674, 7.492], [8.329, 5.633, 9.265], [1.993, 8.897, 7.11], [6.089, 3.212, 7.03], [2.757, 9.745, 11.378], [8.752, 9.887, 7.375], [2.376, 6.126, 6.544], [6.188, 8.374, 7.865], [5.011, 3.895, 6.027], [3.763, 1.822, 10.02], [2.528, 6.795, 12.413], [3.448, 2.778, 11.428], [9.232, 0.253, 6.075], [8.358, 5.263, 10.843], [7.815, 2.174, 14.732], [0.744, 7.982, 7.636], [3.233, 3.182, 7.845], [9.786, 8.64, 7.547], [1.021, 7.47, 9.154], [7.53, 5.58, 7.869], [8.826, 3.444, 6.654], [0.48, 1.343, 7.693], [0.002, 1.269, 6.133], [3.533, 9.895, 5.283], [2.734, 6.425, 10.828], [3.462, 3.5, 6.246], [7.404, 2.807, 6.183], [4.726, 8.61, 7.247], [8.807, 0.345, 8.694], [3.287, 2.171, 5.339], [7.945, 6.763, 11.408], [3.953, 1.818, 8.394], [1.932, 3.418, 11.386], [2.821, 0.724, 5.886], [2.024, 5.704, 13.417], [9.991, 2.781, 5.726], [4.762, 3.705, 11.738], [9.069, 2.975, 8.196], [1.697, 9.606, 12.565], [6.768, 6.92, 7.447], [9.789, 1.638, 8.753], [0.836, 6.633, 6.706], [10.147, 4.135, 15.623], [7.237, 9.408, 7.201], [3.396, 1.692, 12.608], [10.494, 2.283, 10.094], [1.182, 4.785, 9.367], [3.229, 7.18, 5.633], [1.272, 0.677, 5.372], [6.098, 7.382, 14.464], [6.265, 1.585, 11.426], [6.579, 8.449, 9.49], [1.48, 0.177, 18.14], [8.675, 5.37, 20.099], [5.676, 2.079, 18.792], [9.92, 5.27, 23.667], [1.862, 5.276, 23.707], [7.43, 3.528, 21.899], [1.518, 2.011, 17.279], [0.714, 0.021, 23.287], [6.654, 10.247, 18.898], [9.957, 3.52, 21.71], [1.864, 8.77, 23.707], [3.639, 6.87, 18.024], [4.664, 5.282, 23.648], [10.403, 0.126, 19.573], [3.295, 8.775, 22.172], [9.837, 3.59, 19.536], [2.152, 5.312, 18.117], [3.823, 8.77, 20.016], [4.666, 1.782, 23.65], [2.582, 5.475, 16.142], [9.956, 7.022, 21.711], [4.705, 7.027, 21.69], [8.691, 1.755, 20.052], [9.201, 0.288, 17.977], [8.548, 5.278, 22.195], [1.028, 6.973, 17.85], [8.547, 1.778, 22.194], [0.715, 7.023, 23.289], [7.433, 7.03, 21.899], [5.955, 0.03, 23.282], [4.664, 8.78, 23.646], [2.099, 8.768, 17.778], [0.716, 3.522, 23.289], [2.176, 0.022, 21.889], [4.704, 3.525, 21.694], [3.096, 8.243, 15.886], [5.732, 4.997, 19.366], [3.344, 5.275, 20.028], [5.957, 3.529, 23.282], [8.639, 0.915, 14.018], [6.476, 7.485, 18.944], [7.104, 5.28, 23.711], [0.868, 8.77, 19.582], [2.179, 3.525, 21.892], [9.92, 8.778, 23.666], [9.515, 10.116, 15.971], [0.546, 8.932, 16.349], [1.866, 1.772, 23.706], [3.53, 1.64, 20.108], [5.957, 7.03, 23.279], [8.201, 3.57, 18.221], [0.291, 3.823, 17.186], [4.747, 6.905, 19.654], [7.394, 5.483, 18.385], [8.804, 6.931, 17.998], [3.296, 1.775, 22.175], [7.107, 1.781, 23.717], [7.429, 0.032, 21.9], [4.376, 3.414, 19.554], [7.104, 8.781, 23.712], [3.295, 5.277, 22.174], [4.715, 0.081, 19.424], [2.176, 7.025, 21.887], [8.547, 8.781, 22.193], [8.828, 8.802, 19.944], [0.644, 5.167, 19.56], [7.289, 1.501, 16.151], [4.703, 0.028, 21.693], [9.924, 1.772, 23.663], [9.955, 0.018, 21.708], [10.178, 7.056, 19.486], [7.539, 1.569, 18.208], [9.146, 8.849, 14.327], [5.086, 9.732, 13.722], [9.114, 9.991, 12.948], [3.932, 7.336, 13.092], [1.468, 1.779, 13.983], [2.266, 10.136, 13.998], [7.911, 8.979, 16.757], [7.669, 8.764, 18.536], [9.857, 4.649, 11.196], [0.283, 10.46, 12.508], [3.94, 10.03, 17.691], [6.718, 2.826, 13.674], [6.545, 5.844, 16.61], [4.473, 6.494, 15.951], [8.072, 7.171, 15.58], [4.716, 0.088, 11.663], [2.978, 3.416, 18.102], [2.825, 1.689, 15.791], [1.236, 6.919, 15.1], [3.868, 10.324, 15.471]]}, "structure_after_r2SCAN": {"cell_angstrom": [10.5, 10.5, 29.0], "elements": "Si O O O O O Si O O O O O Si Si O Si O O O Si O O O Si O Si Si Si O O Si Si O Si Si Si O O O Si Si O Si O O Si O O O O O Si O Si O O O O Si O Si O Si O O O O O O O O O O O O O O O Hf Hf O O O O O Hf Hf Hf Hf O O O O O O O Hf O Hf Hf O Hf O Hf Hf O O O O O Hf O O O O O O Hf O O O Hf O O Hf Hf O Hf O O Hf O Hf Hf O Hf O O O O O O Hf Hf O O Al O Dy O O Al O O O O O Dy Dy Dy O O Dy Dy", "tags": "11011111001111111000010010000111011000100000100000101010101000101110011111122212122121211121221121222221222111211212211212111112221221221112221111111111111111111111", "positions_angstrom": [[0.488, 3.778, 10.475], [-0.177, 0.902, 15.556], [5.498, 1.942, 7.852], [8.414, 9.137, 11.18], [0.332, 3.387, 14.036], [6.046, 8.54, 11.887], [1.945, 6.118, 9.323], [8.432, 3.086, 14.989], [8.62, 5.064, 6.753], [3.021, 6.167, 8.059], [0.04, 1.765, 18.969], [7.236, 3.937, 11.225], [7.255, 8.086, 10.899], [6.138, 2.855, 11.832], [9.505, 5.476, 15.051], [5.218, 8.235, 13.251], [1.184, 7.763, 12.418], [2.45, 4.68, 5.85], [6.457, 4.384, 8.082], [3.416, 8.642, 6.314], [3.221, 0.674, 7.492], [8.33, 5.631, 9.257], [1.993, 8.897, 7.11], [6.089, 3.212, 7.03], [2.423, 9.729, 11.007], [8.752, 9.887, 7.375], [2.376, 6.126, 6.544], [6.188, 8.374, 7.865], [5.011, 3.895, 6.027], [3.615, 1.774, 9.981], [2.564, 6.808, 12.244], [3.315, 2.733, 11.365], [9.232, 0.253, 6.075], [8.244, 5.14, 10.801], [7.497, 1.873, 14.472], [0.744, 7.982, 7.636], [3.233, 3.182, 7.845], [9.786, 8.64, 7.547], [0.994, 7.433, 9.146], [7.53, 5.58, 7.869], [8.826, 3.444, 6.654], [0.48, 1.343, 7.693], [0.002, 1.269, 6.133], [3.533, 9.895, 5.283], [2.71, 6.239, 10.733], [3.462, 3.5, 6.246], [7.404, 2.807, 6.183], [4.726, 8.61, 7.247], [8.807, 0.345, 8.694], [3.287, 2.171, 5.339], [7.692, 6.572, 11.42], [3.953, 1.818, 8.394], [1.86, 3.461, 11.326], [2.821, 0.724, 5.886], [2.476, 5.793, 13.459], [9.991, 2.781, 5.726], [4.654, 3.624, 11.616], [9.069, 2.975, 8.196], [1.464, 9.414, 12.238], [6.768, 6.92, 7.447], [9.789, 1.638, 8.753], [0.836, 6.633, 6.706], [9.848, 3.866, 15.187], [7.237, 9.408, 7.201], [3.213, 1.633, 12.531], [10.445, 2.258, 10.116], [1.054, 4.748, 9.284], [3.229, 7.18, 5.633], [1.272, 0.677, 5.372], [5.681, 7.164, 14.317], [5.999, 1.404, 11.185], [6.436, 8.354, 9.48], [0.96, -0.185, 17.923], [8.04, 4.976, 19.765], [5.108, 1.678, 18.49], [9.259, 4.862, 23.316], [1.202, 4.868, 23.355], [6.77, 3.12, 21.547], [1.033, 1.64, 17.024], [0.054, -0.387, 22.936], [6.087, 9.867, 18.547], [9.297, 3.112, 21.358], [1.203, 8.362, 23.355], [3.139, 6.376, 17.629], [4.004, 4.874, 23.297], [9.826, -0.228, 19.26], [2.635, 8.367, 21.821], [9.21, 3.219, 19.248], [1.517, 4.918, 17.718], [3.153, 8.35, 19.619], [4.005, 1.373, 23.299], [1.845, 5.227, 15.787], [9.296, 6.614, 21.359], [4.045, 6.619, 21.338], [8.08, 1.352, 19.719], [8.68, -0.035, 17.638], [7.887, 4.87, 21.843], [0.525, 6.668, 17.657], [7.887, 1.37, 21.843], [0.055, 6.615, 22.938], [6.772, 6.622, 21.548], [5.295, -0.378, 22.93], [4.004, 8.371, 23.295], [1.623, 8.424, 17.625], [0.056, 3.114, 22.938], [1.516, -0.386, 21.537], [4.044, 3.117, 21.342], [2.637, 7.935, 15.621], [5.155, 4.594, 19.035], [2.734, 4.878, 19.692], [5.297, 3.121, 22.93], [8.275, 0.577, 13.77], [5.897, 7.07, 18.532], [6.444, 4.872, 23.36], [0.239, 8.423, 19.326], [1.519, 3.117, 21.54], [9.26, 8.37, 23.315], [9.08, 9.784, 15.685], [0.102, 8.609, 16.104], [1.206, 1.363, 23.355], [2.924, 1.265, 19.758], [5.297, 6.622, 22.927], [7.657, 3.169, 17.876], [-0.044, 3.515, 16.737], [4.163, 6.476, 19.281], [6.796, 5.06, 17.99], [8.296, 6.39, 17.577], [2.636, 1.366, 21.823], [6.447, 1.373, 23.365], [6.768, -0.377, 21.549], [3.796, 3.043, 19.217], [6.444, 8.373, 23.361], [2.635, 4.869, 21.823], [4.172, -0.265, 19.154], [1.516, 6.617, 21.536], [7.886, 8.372, 21.841], [8.192, 8.366, 19.566], [0.011, 4.762, 19.19], [6.863, 1.206, 15.834], [4.043, -0.38, 21.342], [9.264, 1.364, 23.311], [9.295, -0.39, 21.356], [9.571, 6.669, 19.149], [6.982, 1.197, 17.88], [8.89, 8.512, 14.028], [5.01, 9.764, 13.749], [8.931, 9.743, 12.721], [3.811, 7.797, 12.53], [1.18, 1.492, 13.746], [2.142, 9.882, 13.637], [7.478, 8.588, 16.453], [7.043, 8.393, 18.185], [9.766, 4.62, 11.183], [0.076, 10.292, 12.358], [3.395, 9.7, 17.457], [6.464, 2.595, 13.427], [6.037, 5.363, 16.199], [3.835, 6.054, 15.479], [7.642, 6.727, 15.338], [4.404, -0.03, 11.633], [2.47, 3.07, 17.736], [2.404, 1.355, 15.579], [0.757, 6.871, 14.746], [3.488, 10.01, 15.301]]}, "notes_on_the_results": {"known_limit": "Where our DFT code holds a lanthanide's 4f shell in the core, it uses pslibrary's PAW files with an added f projector. That projector was set by agreement with VASP, so a repeat in VASP isn't wholly independent. "}, "run_times": ["melt and quench of 2 cells with the learned potential PET-MAD, 64 runs (164 atoms): 2,226 to 5,604 s each on 4 vCPUs (AMD EPYC, Intel Xeon).", "r²SCAN relaxation in our DFT code, 128 runs (164 atoms): 126 to 999 s each on 16 vCPUs (AMD EPYC, Intel Xeon).", "HSE06 single point in our DFT code, 4 runs (164 atoms): 630 to 1,630 s each on 16 vCPUs (AMD EPYC, Intel Xeon)."]}